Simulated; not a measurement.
{"formula": "Tl2Se3", "space_group": "C2/c", "property": "large polarons", "method": {"name": "r²SCAN+rVV10, by Fröhlich's model and Feynman's solution of it, from the band masses, the Born charges and the vibrations at Γ, with the response to a field in r²SCAN", "program": "dft", "known_error": "In our tests on six simple semiconductors and halides, the electrons' coupling lay within 20% of the value that follows from measurements in five (listed by Devreese, arXiv:cond-mat/0004497) and was half of it in CuCl (whose measured phonon we took from memory), and holes, edges of d or f bands and compounds of Pb, Bi or Po weren't tested."}, "notes": ["The values leave out spin–orbit coupling.", "The remaining notes are on the crystal's structure and ground state.", "Without spin–orbit coupling, a narrow gap in r²SCAN+rVV10 of a compound of Sb, Te, Hg or Tl can be too wide as well as too narrow."], "caution": "Some of these results are doubtful; see the notes after them.", "structure": {"cell": {"a": 12.503, "b": 6.338, "c": 7.442, "beta": 110.74}, "sites": [["Tl", "8f", 0.1104, 0.1724, 0.4719], ["Se", "4e", 0, 0.644, 0.25], ["Se", "8f", 0.1869, 0.3373, 0.0648]], "relaxed_in": "r²SCAN+rVV10", "starting_structure": "a calculated one from the Materials Project"}, "values": {"electron_frohlich_coupling": null, "electron_polaron_binding_meV": null, "electron_polaron_mass_m_e": null, "hole_frohlich_coupling": null, "hole_polaron_binding_meV": null, "hole_polaron_mass_m_e": null, "mean_longitudinal_polar_phonon_meV": null}, "ground_state": {"method": "r²SCAN+rVV10", "program": "dft", "energy_above_hull_meV_per_atom": 36, "magnetic_order": "none"}, "notes_on_the_results": {"notes": ["A vibration at Γ is imaginary, at 36i cm⁻¹, so the crystal would distort. That vibration's kinetic energy is 81% Se and 19% Tl. The model can't be solved with that vibration. ε∞, which doesn't depend on the vibrations, is 13.77.", "The remaining notes are on the crystal's structure and ground state.", "Learned potentials relaxed some other structures of this formula and put them higher, and DFT didn't calculate them, so one may still be lower."]}, "run_times": {"this_property": ["r²SCAN+rVV10 finite-difference Γ-point phonons with their ground state, 2 runs (10 atoms): 2.6 min (96 k-points) and 9.7 min (324 k-points) on 16 vCPUs (Intel Xeon).", "r²SCAN DFPT permittivity and Born charges with their ground state (10 atoms, 96 k-points, 294-point k-mesh for the density and further k-points of its own for the field's response): 1.8 min on 16 vCPUs (AMD EPYC).", "r²SCAN+rVV10 single point with band energies, 4 runs (10 atoms, 96 k-points): from 4 s (bands at 31 k-points) to 25 s (bands at 393 k-points) on 16 vCPUs, summing to 45 s.", "r²SCAN+rVV10 single point with band energies, 4 runs (10 atoms, 96 k-points): from 14 s (bands at 1 k-point) to 17 s (bands at 15 k-points) on 4 vCPUs (Intel Xeon), summing to 62 s.", "Together these used 4.0 vCPU-hours."]}}